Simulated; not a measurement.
{"material": "amorphous SiO₂/largely crystalline HfO₂ with an oxide layer of 75% Ge and 25% B", "family": "dipole layers between amorphous silica and largely crystalline hafnia", "design": {"dopant": "Ge", "codopant": "B", "share": 25}, "added_cations_1e14_per_cm2": {"B": 1.81, "Ge": 5.44}, "method": "Learned potentials made this structure. NEP89 quenched the two films, and PET-MAD relaxed them, and then, with every mass set to 25 u, melted the middle of the stack at 5000 K, held it at 3200 K for 4.5 ps, cooled it to 1400 K in 9 ps and then to 100 K, and relaxed it. r²SCAN at 500 eV (PAW, Γ point, dipole correction) then relaxed it for up to 12 steps, towards 0.12 eV/Å. Atoms tagged 0 stayed where the potentials put them, and those tagged 2 moved as one body. The undoped stacks' and crystalline oxides' values were calculated beforehand in the DFT code, with the same PAW files. A threshold shift is the vacuum step of a blank, which is the same stack with a layer of HfO₂, less this stack's.", "check_against_measurements": "This method missed its check: for six elements, differences between mean shifts were 0.32 V off, where 0.25 was allowed and predicting no change gives 0.44. That supports a large change's direction, and not its size. The other quantities are unchecked. No measured shift was compared for B. No measured shift was compared for Ge.", "limits": "There is no silicon channel, gate metal or fixed charge, and the layer was put at the interface by hand. The potentials have no explicit long-range electrostatics. PET-MAD's energies favour large dipoles more than r²SCAN's do, so it probably exaggerates differences between layers. The slab's free faces can set its gap. The melt's height is fixed by an assumed volume for each oxide, which the added thickness mostly repeats.", "note": "This is one small glass. Its step scatters from glass to glass by 0.6 to 1.2 V, depending on the layer, so only the mean of many is a prediction. A state's shares are as the DFT code divides it among the atoms, and another division would give other shares.", "zero_of_the_shifts": "The blank only adds HfO₂ to HfO₂, which should shift nothing, yet its vacuum step lies 0.26 ± 0.05 V from that of the stack with no layer, for an unknown cause. So the zero of these shifts is unsure by about that much, and those from the blank were mostly more negative than the measured ones. This layer's mean shift is negative from the blank and positive from the stack with no layer, so the calculation doesn't show which way it moves a threshold.", "threshold_shift_of_all_cells_V": {"mean": -0.161, "standard_error": 0.087, "cells": 124, "mean_from_the_stack_with_no_layer": 0.099}, "r2SCAN": {"vacuum_step_hafnia_less_silica_eV": -2.096, "slab_gap_eV": 4.153, "highest_filled_state_shares": {"Si": 0.0, "O": 0.95, "Hf": 0.03, "Ge": 0.02, "B": 0.0}, "lowest_empty_state_shares": {"Si": 0.0, "O": 0.49, "Hf": 0.3, "Ge": 0.2, "B": 0.01}, "threshold_shift_V": 0.255, "largest_force_left_eV_per_angstrom": 0.086, "dopants": {"B": {"effective_coordination_number": 2.98, "oxygen_bond_angstrom": 1.371, "share_of_its_oxygens_on_Si": 0.33, "share_of_its_oxygens_on_Hf": 0.33}, "Ge": {"effective_coordination_number": 4.02, "oxygen_bond_angstrom": 1.751, "share_of_its_oxygens_on_Si": 0.14, "share_of_its_oxygens_on_Hf": 0.68}}, "Si_O_Si_bridges": 44, "oxygens_on_one_Si": 8, "O_O_bonds": 0}, "structure_from_the_learned_potentials": {"cell_angstrom": [10.5, 10.5, 29.0], "elements": "Si O O O O Si Si O O O Si O Si O O Si Si O Si Si O O O O O O O Si O O Si O O O O O O O Si O Si Si O O Si O Si O O O O Si O O O O Si O O O Si O O Si O O Si O O Si Si Si O O O O Hf O O Hf Hf O O O O O Hf O O O O O Hf O O O Hf O O O O O O Hf O O Hf Hf Hf O O O O O Hf O O Hf Hf Hf O O Hf O O Hf O O O O Hf Hf O O Hf O Hf O Hf Hf O Hf Hf O O O O Ge Ge Ge Ge O O O O Ge O O O O O Ge O O B O B", "tags": "11111010010010001101010101001101001111001001101010010010000111100101101111211121121112111212112221221111212212122111111222222121212211222212222211111111111111111111111", "positions_angstrom": [[0.264, 4.485, 10.865], [8.708, 10.215, 15.72], [2.103, 8.579, 11.315], [7.68, 9.918, 11.967], [8.482, 6.51, 15.128], [1.683, 9.349, 5.888], [9.242, 6.758, 9.65], [3.358, 4.165, 8.483], [4.925, 0.256, 5.645], [8.618, 7.884, 10.665], [9.61, 0.079, 6.072], [5.833, 0.377, 8.112], [3.217, 1.744, 11.392], [0.012, 7.313, 8.764], [5.95, 8.423, 5.316], [5.747, 9.278, 8.382], [8.565, 2.764, 9.89], [2.872, 3.159, 12.09], [7.364, 8.308, 6.16], [6.665, 4.724, 11.562], [2.105, 6.207, 7.731], [0.491, 3.941, 12.386], [8.967, 1.576, 5.894], [7.519, 5.29, 12.836], [4.511, 8.769, 7.436], [5.511, 8.546, 9.814], [7.072, 8.589, 7.743], [4.584, 9.181, 5.842], [8.57, 1.578, 10.966], [2.027, 0.705, 11.818], [1.116, 0.447, 8.193], [5.542, 3.746, 12.242], [8.209, 4.13, 6.584], [3.106, 8.949, 5.164], [9.323, 8.676, 13.484], [2.091, 6.778, 13.253], [7.505, 3.86, 10.465], [4.62, 1.241, 12.025], [8.014, 2.541, 6.816], [8.266, 6.064, 8.484], [8.957, 8.916, 11.881], [0.682, 6.831, 7.359], [0.907, 7.991, 6.281], [10.253, 9.761, 11.408], [5.473, 2.27, 12.934], [1.533, 2.036, 8.178], [8.151, 0.924, 12.369], [8.243, 2.182, 8.388], [1.616, 5.027, 10.17], [2.145, 10.183, 7.199], [6.48, 2.259, 6.408], [1.299, 9.938, 11.093], [10.131, 0.107, 7.629], [10.202, 5.732, 6.703], [7.063, 4.059, 15.48], [7.892, 6.78, 5.991], [8.597, 5.654, 6.934], [3.987, 2.076, 7.218], [8.492, 9.428, 5.752], [9.727, 5.717, 10.791], [1.795, 3.462, 13.291], [3.764, 6.507, 9.689], [10.077, 3.359, 9.908], [5.31, 1.259, 6.849], [0.48, 10.253, 5.194], [3.48, 1.892, 9.821], [3.064, 2.584, 8.416], [1.392, 10.27, 9.562], [4.564, 7.528, 12.049], [2.675, 5.5, 9.051], [4.983, 7.159, 10.532], [9.666, 10.011, 14.414], [9.204, 0.689, 17.828], [1.976, 8.215, 18.08], [1.945, 9.307, 22.022], [8.388, 6.066, 18.06], [5.795, 2.702, 16.079], [5.78, 4.768, 18.522], [8.944, 9.307, 22.02], [2.482, 0.341, 14.785], [1.892, 1.528, 19.691], [3.695, 8.981, 23.834], [0.231, 2.729, 19.924], [3.334, 9.485, 13.686], [1.771, 2.153, 14.229], [1.941, 1.334, 21.82], [0.168, 9.328, 18.248], [0.22, 8.005, 19.825], [3.747, 5.371, 20.154], [5.444, 4.055, 22.02], [1.972, 2.913, 18.109], [8.945, 4.059, 22.024], [3.499, 9.496, 18.16], [3.531, 10.37, 16.377], [3.694, 1.288, 23.775], [0.193, 6.54, 23.785], [3.696, 10.42, 22.304], [5.686, 6.382, 14.827], [7.195, 6.539, 23.78], [1.946, 4.059, 22.019], [3.652, 0.152, 20.0], [7.289, 0.243, 20.176], [4.914, 2.277, 17.865], [5.33, 1.435, 19.652], [0.197, 3.729, 23.834], [6.855, 7.883, 19.993], [5.444, 7.834, 23.41], [0.193, 10.422, 22.305], [3.688, 3.996, 18.458], [7.193, 3.729, 23.836], [0.078, 5.509, 20.01], [0.194, 8.982, 23.834], [8.942, 1.335, 21.824], [3.712, 2.667, 20.027], [5.303, 6.6, 19.586], [5.631, 10.046, 18.373], [10.196, 7.921, 16.859], [2.024, 6.898, 19.649], [8.929, 7.008, 19.782], [8.944, 7.835, 23.411], [8.946, 6.586, 21.826], [3.696, 6.538, 23.782], [5.444, 2.583, 23.41], [5.442, 1.334, 21.824], [0.194, 1.288, 23.777], [0.424, 4.239, 18.392], [7.192, 8.98, 23.835], [8.888, 3.471, 18.435], [5.442, 6.582, 21.827], [10.425, 5.004, 16.636], [8.944, 2.583, 23.41], [1.943, 7.836, 23.414], [0.051, 0.204, 20.115], [7.41, 5.45, 20.257], [0.195, 5.174, 22.311], [5.445, 9.305, 22.018], [3.695, 5.172, 22.309], [7.195, 1.288, 23.781], [9.03, 1.679, 19.68], [7.195, 5.171, 22.308], [1.943, 6.586, 21.829], [1.944, 2.584, 23.406], [7.196, 10.422, 22.307], [3.694, 3.73, 23.834], [1.752, 0.176, 18.219], [0.701, 10.028, 14.929], [9.355, 0.813, 13.457], [3.064, 8.118, 12.688], [7.402, 4.243, 18.964], [9.415, 6.41, 16.58], [7.19, 5.52, 14.538], [6.988, 1.754, 13.096], [6.092, 5.982, 10.715], [3.812, 7.942, 19.789], [7.291, 1.445, 16.573], [4.537, 6.11, 16.123], [4.815, 7.08, 17.574], [8.629, 8.817, 18.652], [3.041, 6.637, 15.395], [4.83, 2.197, 14.433], [4.352, 4.369, 16.462], [7.052, 9.369, 19.099], [2.129, 5.422, 18.297], [2.256, 4.671, 14.273], [2.457, 6.012, 14.319], [7.043, 2.669, 19.804], [8.39, 0.667, 16.668]]}, "structure_after_r2SCAN": {"cell_angstrom": [10.5, 10.5, 29.0], "elements": "Si O O O O Si Si O O O Si O Si O O Si Si O Si Si O O O O O O O Si O O Si O O O O O O O Si O Si Si O O Si O Si O O O O Si O O O O Si O O O Si O O Si O O Si O O Si Si Si O O O O Hf O O Hf Hf O O O O O Hf O O O O O Hf O O O Hf O O O O O O Hf O O Hf Hf Hf O O O O O Hf O O Hf Hf Hf O O Hf O O Hf O O O O Hf Hf O O Hf O Hf O Hf Hf O Hf Hf O O O O Ge Ge Ge Ge O O O O Ge O O O O O Ge O O B O B", "tags": "11111010010010001101010101001101001111001001101010010010000111100101101111211121121112111212112221221111212212122111111222222121212211222212222211111111111111111111111", "positions_angstrom": [[0.255, 4.519, 10.81], [8.281, 10.14, 15.629], [2.152, 8.404, 11.083], [7.714, 10.046, 11.715], [8.145, 6.578, 15.037], [1.683, 9.349, 5.888], [9.231, 6.766, 9.635], [3.358, 4.165, 8.483], [4.925, 0.256, 5.645], [8.561, 7.906, 10.593], [9.61, 0.079, 6.072], [5.833, 0.377, 8.112], [3.215, 1.613, 11.363], [0.012, 7.313, 8.764], [5.95, 8.423, 5.316], [5.747, 9.278, 8.382], [8.641, 2.806, 9.832], [2.785, 2.988, 12.085], [7.364, 8.308, 6.16], [6.619, 4.701, 11.441], [2.105, 6.207, 7.731], [0.396, 3.807, 12.268], [8.967, 1.576, 5.894], [7.374, 5.194, 12.8], [4.511, 8.769, 7.436], [5.506, 8.568, 9.82], [7.072, 8.589, 7.743], [4.584, 9.181, 5.842], [8.871, 1.674, 10.953], [2.117, 0.49, 11.813], [1.116, 0.447, 8.193], [5.414, 3.736, 11.976], [8.209, 4.13, 6.584], [3.106, 8.949, 5.164], [8.966, 8.636, 13.45], [2.07, 6.398, 12.932], [7.529, 3.831, 10.423], [4.655, 1.163, 11.943], [8.014, 2.541, 6.816], [8.266, 6.064, 8.484], [8.878, 8.915, 11.819], [0.682, 6.831, 7.359], [0.907, 7.991, 6.281], [10.352, 9.56, 11.6], [5.472, 2.3, 12.748], [1.533, 2.036, 8.178], [8.206, 1.001, 12.247], [8.243, 2.182, 8.388], [1.641, 5.06, 10.198], [2.145, 10.183, 7.199], [6.48, 2.259, 6.408], [1.329, 9.774, 11.058], [10.131, 0.107, 7.629], [10.202, 5.732, 6.703], [6.867, 4.126, 15.512], [7.892, 6.78, 5.991], [8.597, 5.654, 6.934], [3.987, 2.076, 7.218], [8.492, 9.428, 5.752], [9.732, 5.77, 10.817], [1.638, 3.268, 13.217], [3.795, 6.487, 9.66], [10.09, 3.517, 9.712], [5.31, 1.259, 6.849], [0.48, 10.253, 5.194], [3.457, 1.834, 9.799], [3.064, 2.584, 8.416], [1.241, 10.273, 9.581], [4.578, 7.475, 12.014], [2.675, 5.5, 9.051], [5.01, 7.152, 10.483], [9.341, 9.919, 14.417], [8.944, 0.652, 17.675], [1.672, 8.151, 17.917], [1.618, 9.259, 21.844], [8.044, 5.978, 17.915], [5.562, 2.75, 15.981], [5.458, 4.727, 18.365], [8.617, 9.259, 21.842], [2.117, 0.082, 14.667], [1.587, 1.467, 19.513], [3.368, 8.933, 23.656], [-0.071, 2.677, 19.756], [2.89, 9.12, 13.658], [1.546, 1.937, 14.122], [1.614, 1.287, 21.642], [-0.133, 9.282, 18.073], [-0.089, 7.964, 19.672], [3.425, 5.323, 19.978], [5.117, 4.008, 21.842], [1.661, 2.846, 17.935], [8.618, 4.011, 21.846], [3.201, 9.416, 18.007], [3.253, 10.244, 16.201], [3.367, 1.24, 23.596], [-0.134, 6.492, 23.607], [3.369, 10.372, 22.126], [5.376, 6.314, 14.655], [6.868, 6.491, 23.602], [1.618, 4.011, 21.841], [3.34, 0.099, 19.843], [6.974, 0.193, 19.999], [4.574, 2.218, 17.694], [5.019, 1.389, 19.466], [-0.13, 3.681, 23.655], [6.54, 7.836, 19.822], [5.117, 7.787, 23.232], [-0.134, 10.374, 22.127], [3.364, 3.937, 18.287], [6.866, 3.681, 23.657], [-0.242, 5.462, 19.821], [-0.134, 8.935, 23.655], [8.615, 1.287, 21.645], [3.402, 2.62, 19.859], [4.988, 6.552, 19.427], [5.314, 9.989, 18.208], [9.899, 7.79, 16.791], [1.695, 6.843, 19.474], [8.624, 6.964, 19.613], [8.617, 7.787, 23.233], [8.618, 6.538, 21.648], [3.369, 6.491, 23.604], [5.117, 2.536, 23.232], [5.115, 1.286, 21.646], [-0.133, 1.241, 23.598], [0.118, 4.166, 18.214], [6.866, 8.932, 23.656], [8.591, 3.421, 18.291], [5.115, 6.534, 21.648], [10.088, 4.903, 16.452], [8.617, 2.536, 23.231], [1.616, 7.788, 23.236], [-0.254, 0.158, 19.944], [7.097, 5.399, 20.095], [-0.132, 5.126, 22.133], [5.118, 9.258, 21.84], [3.368, 5.125, 22.131], [6.868, 1.24, 23.603], [8.718, 1.648, 19.519], [6.868, 5.123, 22.13], [1.616, 6.538, 21.651], [1.618, 2.536, 23.228], [6.869, 10.374, 22.129], [3.367, 3.682, 23.656], [1.468, 0.112, 18.049], [0.326, 9.878, 15.076], [9.242, 0.76, 13.473], [2.965, 7.842, 12.521], [7.105, 4.228, 18.77], [9.096, 6.317, 16.446], [6.921, 5.51, 14.452], [7.019, 1.89, 12.847], [6.152, 6.004, 10.607], [3.496, 7.884, 19.633], [7.013, 1.458, 16.498], [4.231, 6.085, 15.964], [4.494, 7.065, 17.408], [8.325, 8.778, 18.496], [2.731, 6.539, 15.2], [4.844, 2.315, 14.239], [4.069, 4.347, 16.315], [6.741, 9.319, 18.922], [1.807, 5.364, 18.123], [2.032, 4.457, 14.25], [2.266, 5.787, 14.141], [6.718, 2.633, 19.603], [8.073, 0.632, 16.565]]}, "run_times": ["melt and quench of 2 cells with the learned potential PET-MAD, 64 runs (167 atoms): 2,628 to 5,734 s each on 4 vCPUs (AMD EPYC, Intel Xeon).", "r²SCAN relaxation, 127 runs (167 atoms): 89 to 947 s each on 16 vCPUs (AMD EPYC, Intel Xeon).", "HSE06 single point, 4 runs (167 atoms): 550 to 1,149 s each on 16 vCPUs (AMD EPYC, Intel Xeon)."]}